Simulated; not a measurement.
{"formula": "Y2ScCBi", "space_group": "P4/mmm", "property": "plasma frequency and Fermi velocity", "method": {"name": "r²SCAN", "program": "The DFT code and BoltzTraP2 26.3.1", "known_error": "In our tests on 28 metals, its plasma frequencies missed the measured ones by 13% in the median and were mostly too high, most of all in the magnets Fe and FeSn, at 1.7 and 2.6 times the measured."}, "notes": ["BoltzTraP2 interpolated the bands from 641 irreducible k-points. The sums over the Fermi surface are at 300 K, without spin–orbit coupling. The plasma frequency is Drude's, unscreened. All electrons are taken to have one mean free path λ, which isn't calculated. Correlations that make electrons heavier are left out.", "These are the figures of the magnetic order that is given, and can change much with that order."], "caution": "The crystal's structure or ground state is in some doubt; see the notes after the results.", "structure": {"cell": {"a": 4.928, "c": 4.577}, "sites": [["Y", "2e", 0, 0.5, 0.5], ["Sc", "1a", 0, 0, 0], ["C", "1b", 0, 0, 0.5], ["Bi", "1c", 0.5, 0.5, 0]], "relaxed_in": "r²SCAN", "starting_structure": "a calculated one from the Alexandria database"}, "values": {"plasma_frequency_eV": 3.45, "rms_fermi_velocity_1e5_m_per_s": 3.95, "resistivity_times_mean_free_path_1e-16_ohm_m2": 19.2, "lowest_plasma_frequency_eV": 3.41, "highest_plasma_frequency_eV": 3.47, "resistivity_times_mean_free_path_along_best_axis_1e-16_ohm_m2": 18.4, "resistivity_times_mean_free_path_along_worst_axis_1e-16_ohm_m2": 19.5}, "ground_state": {"method": "r²SCAN", "program": "dft", "energy_above_hull_meV_per_atom": 71, "magnetic_order": "antiferromagnetic", "kind_of_order_is_decided_in_this_method": false}, "notes_on_the_results": {"notes": ["The plasma frequency is 3.47 eV in the ab plane and 3.41 along c, with a root mean square of 3.45. On their own k-mesh, these sums have 0.65 states per eV and atom at the Fermi level.", "The resistivity times λ is 19.5 × 10⁻¹⁶ Ω m² in the ab plane and 18.4 along c, with a harmonic mean of 19.2.", "The remaining notes are on the crystal's structure and ground state.", "The magnetic order is undecided, since the lowest states are too close to rank with confidence. Only some starts reach its moments, and DFT often gives such a metal moments that the real one lacks, so this one's may not be real."]}, "run_times": {"this_property": ["r²SCAN single point with band energies, 7 runs (10 atoms, 384 k-points, spin-polarised): from 16 s (bands at 40 k-points) to 46 s (bands at 641 k-points) on 16 vCPUs (AMD EPYC), summing to 3.7 min.", "BoltzTraP2, band interpolation and Boltzmann transport, 4 runs (10 atoms, 14 bands): from 5 s (40 irreducible k-points) to 13 s (641 irreducible k-points) on 4 vCPUs (AMD EPYC), summing to 31 s.", "Together these used 61 vCPU-minutes."]}}